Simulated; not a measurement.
{"formula": "Ag3Co(CN)6", "space_group": "P-31m", "property": "lattice thermal conductivity", "of": {"temperature_K": 600}, "method": {"name": "the phonons' Boltzmann equation with three-phonon, four-phonon and isotope scattering, and wave-like tunnelling between branches, on forces from r²SCAN", "program": "The DFT code, phono3py 4.13 and FourPhonon 1.3, with our own scripts for the force constants", "known_error": "In our tests near 300 K, some in PBEsol, crystals that were too anharmonic for this method or had imaginary modes came out at 0.3 to 4 times the measured value."}, "notes": ["The crystal is taken as perfectly ordered, and any mixing of its elements on one kind of site, as in a solid solution, would usually lower the conductivity, and greatly if their masses differ widely.", "Wavevectors q are in the reciprocal axes of the conventional cell.", "The remaining notes are on the crystal's structure and ground state.", "The gap in r²SCAN is typically 20 to 30% too narrow, by our tests."], "caution": "Some of these results are doubtful; see the notes after them.", "structure": {"cell": {"a": 6.658, "c": 7.411}, "sites": [["Ag", "3f", 0.5, 0, 0], ["Co", "1b", 0, 0, 0.5], ["C", "6k", 0.2218, 0, 0.3462], ["N", "6k", 0.3455, 0, 0.2366]], "relaxed_in": "r²SCAN", "starting_structure": "a calculated one from the Materials Project"}, "values": {"conductivity_W_per_m_K": null}, "ground_state": {"method": "r²SCAN", "program": "dft", "energy_above_hull_meV_per_atom": 370, "magnetic_order": "none"}, "notes_on_the_results": {"notes": ["The conductivity isn't settled, since the calculation gives its phonons a mean width of 62.3% of their frequencies, counting none as over 100%, which is too wide for the method, whose limit is 8%. That width may be the method's error, since the crystal has stiff bonds, with phonons up to 2260 cm⁻¹, and where such bonds swing, as in a molecular ion, this method can overstate four-phonon scattering. Without four-phonon scattering, whose calculated rates are unsure once they are so high, the mean width would be 6.2%. The fitted force constants give no imaginary phonon.", "The solution itself came to 1.30 W/(m K), as a mean over directions. That and the figures below may be far off, and count as no values. In our tests, crystals that were too anharmonic mostly came out at 0.4 to 0.9 times their measured conductivities, but CuI at 4 times. The force constants were fitted to the forces in 84 randomly displaced supercells, with Born charges found by perturbation theory with r²SCAN.", "By direction, the solution came to 0.94 W/(m K) in the plane of a and b, and 2.01 along c.", "The heat capacity is 1.97 MJ/(m³ K). In displacements as large as classical thermal motion's, the cubic forces are 22% of the harmonic ones. The strongest bonds set that figure, which says little of a loosely held atom. Over all the modes, most of which carry little heat, the phonons' widths are on average 62.3% of their frequencies, and would be 6.2% without four-phonon scattering. Four-phonon collisions make 73% of the scattering of those that carry the heat.", "Half of the heat is carried by phonons below 69 cm⁻¹, and nine tenths below 260, in a spectrum that reaches 2260 and whose widest gap runs from 600 to 2222. Half is carried by free paths of over 0.50 nm, in modes that hold 4.2% of the heat capacity. Half is carried by phonons that are faster than 2.6 km/s, and half by those that live longer than 0.18 ps. These medians follow whichever modes still carry the heat, so more scattering can raise them. Those figures are of the mean over directions. In the worst one, half of the heat is carried by modes that hold 2.6% of the heat capacity, and the carriers' velocities have a median component that way of 1.4 km/s, and their lifetimes a median of 0.16 ps. In the best, those are 2.8%, 2.5 km/s and 0.19 ps.", "By frequency, in steps of 100 cm⁻¹ from zero, the shares of the heat are 63, 13, 18, 0, 0 and 6%. By branch, counted from the lowest at each wavevector, the first 6 carry 14, 13, 4, 0, 0 and 0%, and the other 42 together 69%.", "These are the 8 modes with the largest shares of the heat on this mesh of 567 wavevectors, each with its number of equivalent wavevectors, its frequency, speed and lifetime, and their joint share: branch 1 at q = (1/9, 0, 1/7), ×12, 12 cm⁻¹, 2.2 km/s, 2.9 ps, 4.0%; branch 2 at q = (1/9, 0, 0), ×6, 17 cm⁻¹, 2.4 km/s, 2.3 ps, 2.0%; branch 2 at q = (1/9, 1/9, 0), ×6, 22 cm⁻¹, 3.2 km/s, 1.6 ps, 1.9%; branch 2 at q = (1/9, 0, 1/7), ×12, 22 cm⁻¹, 2.3 km/s, 1.1 ps, 1.7%; branch 3 at q = (1/9, 0, 0), ×6, 19 cm⁻¹, 2.4 km/s, 1.8 ps, 1.6%; branch 2 at q = (1/9, 1/9, 1/7), ×6, 18 cm⁻¹, 2.7 km/s, 1.7 ps, 1.5%; branch 1 at q = (1/9, 0, 0), ×6, 7 cm⁻¹, 1.0 km/s, 8.6 ps, 1.3%; branch 1 at q = (2/9, 0, 1/7), ×12, 19 cm⁻¹, 2.2 km/s, 1.2 ps, 1.3%. The modes nearest Γ also stand for the longer waves that the mesh misses, so their shares, and those of the lowest frequencies, depend on the mesh. The four-phonon rates are sampled at random, so the lifetime and share of a mode that is scattered mostly that way can be far off.", "It would be 66% higher without four-phonon scattering, the same with one isotope of each element, and the same by relaxation times, which treat every collision as resisting the flow. Tunnelling between modes gives 86% of it, or 1.1 W/(m K), which is left out of the shares of the heat above. In grains of 100 nm, whose walls scatter every phonon, it is 1.29 W/(m K), or 99% as much. That includes 1.1 W/(m K) of tunnelling, which was calculated again with the walls' scattering added to the modes' widths. Of the heat in those grains, tunnelling aside, half is carried below 72 cm⁻¹ and nine tenths below 261, and the lowest three branches carry 30%. With tunnelling, the conductivity within such a grain is 0.94 W/(m K) along a, 0.94 along b and 2.01 along c. Tunnelling isn't calculated again for the mean values without four-phonon scattering and with one isotope of each element, but is held at 1.1 W/(m K).", "By the fitted force constants, the lowest optical mode at Γ is 42 cm⁻¹, moving the atoms mostly perpendicular to c, with 97% of its kinetic energy on Ag; and the lowest mode of the waves that double the cell, at A, is 16 cm⁻¹, with 81% of its kinetic energy on Ag and 14% on N. Under 40 cm⁻¹ the fit can be off by tens of cm⁻¹, and can hide a weak instability. A mode can be low because its atoms are heavy, so these shares needn't show which atom is held most loosely.", "At 600 K its phonons are strongly damped. Heat then also shifts their frequencies, which is left out, and can change the value by a third or more. The widths and the four-phonon share may be too high, and the conductivity too low, since the crystal has stiff bonds, with phonons up to 2260 cm⁻¹, and where such bonds swing, as in a molecular ion, this method can overstate four-phonon scattering.", "In its harmonic spectrum, by frozen waves, a mode at Γ or on the zone's boundary is too soft, beside the calculation's noise, to be sure of its frequency or that it's real.", "The remaining notes are on the crystal's structure and ground state.", "The crystal's relaxation moved far from the starting structure."]}, "run_times": {"this_property": ["Drawing of randomly displaced supercells: 2 s on 4 vCPUs (AMD EPYC).", "r²SCAN single point, 82 runs: from 7 s (64 atoms, 4 k-points) to 21 s (80 atoms, 2×2×2 k-mesh) on 16 vCPUs (AMD EPYC), summing to 15 min.", "r²SCAN single point, 6 runs (48 atoms, 4 k-points): 17 to 20 s each on 4 vCPUs (AMD EPYC), summing to 1.8 min.", "r²SCAN DFPT permittivity and Born charges with their ground state (16 atoms, 48 k-points, further k-points of its own for the field's response): 14 s on 16 vCPUs (AMD EPYC).", "phono3py and FourPhonon, phonon Boltzmann transport with three-phonon scattering and randomly sampled four-phonon processes, after a fit of force constants to given forces (16 atoms, 567 three-phonon q-points): 4.3 min on 16 vCPUs (AMD EPYC).", "Together these used 5.4 vCPU-hours."]}}